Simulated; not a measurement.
{"property": "binding of a point defect to a dislocation", "host": "C", "host_structure": "diamond-cubic", "dislocation": "Lomer edge dislocation", "burgers_vector": "1/2⟨110⟩, 2.52 Å long", "line": "⟨110⟩", "glide_plane": "{001}", "form": "5/7 ring (rings as seen along the line)", "defect": "interstitial C", "series": ["Interstitials at the Lomer edge dislocation in diamond, by defect", "Interstitial C at the dislocations of diamond, by dislocation", "Interstitial C at the Lomer edge dislocation in diamond-cubic elements, by host"], "definition": "The defect's energy in the perfect crystal less that at its best place found at the core, each over the same cell without it, so that a positive value means attraction. The defect is defined by the atoms added and removed, and may take any shape. The main value has the Fermi level at the middle of each method's own gap, and on each side the charge that HSE06 makes stable there, among those found. The cores' own bands keep their filling.", "cell": "A periodic cell of 560 atoms, 10.1 Å long along the line, has two straight dislocations of opposite sign. Each lies 12 Å from the nearest other, and the cell was strained to cancel its mean stress, except along the line. One dislocation takes the defect.", "method": "Plane-wave PAW DFT in our DFT code, at 0 K, with no vibrations or spin–orbit coupling. Every run has a cutoff of 330 eV (the middle of its fade, and below the program's default for many elements) and Gaussian smearing of 0.01 eV. r²SCAN relaxed the structures, at its own lattice. The values in HSE06 and a dielectric-dependent r²SCAN hybrid (17.3% exact exchange, which is 1/ε∞ in r²SCAN) are single points on those. Each supercell's energy follows our DFT code's search for lower electronic states, magnetic ones included. The reference is a perfect supercell of 576 atoms with the same length along the line. Forces are under 0.02 eV/Å, at the k-point (¼, ¼, ¼). Charged cells have Kumagai and Oba's correction, with r²SCAN's static permittivity (a mean of 5.8), and the two cells are aligned by the potential at the atoms farthest from the cores. A charge counts only where our own test finds its carriers bound to the defect, and not spread through the cell or along a core. A carrier that only a hybrid's own relaxation would trap is missed.", "search": "At the core the learned potential PET-MAD made 91 relaxations, from unlike hollows and other places and from random leaps. At each charge of the main search another learned potential relaxed 71 starts. DFT relaxed 11 structures: the lowest of those, and at other charges its own lowest. The perfect crystal was searched likewise, with 5 in DFT.", "known_errors": "This kind of calculation missed its small check against measurements. In Si, r²SCAN binds neutral O 44% and neutral B 90% more strongly than measured, and neutral Au 53% more weakly, though measurements average over sites. A weaker check of sites, mostly against images of nitride alloys, passed with 9 of 10: in eight cases in GaN, AlN and diamond (four from one experiment) r²SCAN puts the solute on the observed side of the core, as its size alone would, and in GaN it picks the dislocation that gathers more Al, but not the one that gathers more Mg. Binding energies in other hosts, and the charge levels, are unchecked. In 15 repeats, a cell with 1.8 times the atoms changed r²SCAN's binding by 0.025 eV (3%) on average, and by up to 0.08 eV (20%) for a charged dopant in GaAs. In 5, a longer line changed it by 0.016 eV (1%) on average. In 29 random cases, two searches from different seeds, one twice as wide and neither with exchanges of atoms, gave main values within 0.05 eV in 25. For a vacancy and an interstitial in SiC they differed by 0.6 and 0.7 eV (19 and 66%). In 6 cases the energy at some charge differed by over 0.1 eV, so the other charges and the levels are less sure. On 67 bindings in 14 semiconductors, r²SCAN in VASP differed by 0.024 eV (2%) on average, and at most by 0.18 eV (43%), for Cu in InP. That leaves out five in which VASP ended in another spin state, and those in which it gave no value. In 58 tests of r²SCAN, PBEsol and RPBE on small cells, these settings gave forces within 0.5% of those at 600 eV with the default cores.", "doubts": ["Some of these results are doubtful; see the notes after them."], "charge": {"at_the_core": 0, "in_the_perfect_crystal": 0}, "binding_energy_eV": {"r²SCAN": 6.19, "HSE06": 6.23, "dielectric-dependent r²SCAN hybrid": 6.31}, "agreement": "All find attraction. They span 0.12 eV, or 2% of their mean size.", "by_charge": {"+2": {"r²SCAN at the core": "a central C with 3 C at 1.35–1.40 Å, 0.0 μB, but not stable while the clean core is neutral, so the core itself may hold these carriers", "r²SCAN in the perfect crystal": "leaves holes in a band"}, "+1": {"r²SCAN at the core": "a central C with 3 C at 1.37–1.42 Å, 1.0 μB", "r²SCAN in the perfect crystal": "4 C at 0.64–1.72 Å from the defect's middle, 1.0 μB", "binding_eV": {"r²SCAN": 5.8, "HSE06": 5.71}}, "0": {"r²SCAN at the core": "a central C with 2 C at 1.35–1.38 Å, 2.0 μB", "r²SCAN in the perfect crystal": "2 C at 0.65 Å from the defect's middle, 0.0 μB", "binding_eV": {"r²SCAN": 6.19, "HSE06": 6.23}}, "−1": {"r²SCAN at the core": "a central C with 2 C at 1.37–1.39 Å, 1.0 μB", "r²SCAN in the perfect crystal": "4 C at 0.64–1.72 Å from the defect's middle, 1.0 μB", "binding_eV": {"r²SCAN": 7.42, "HSE06": 7.39}}, "−2": {"r²SCAN at the core": "a central C with 3 C at 1.37–1.43 Å, 0.0 μB", "r²SCAN in the perfect crystal": "3 C at 0.64–1.72 Å from the defect's middle, 0.0 μB, and metastable, as freeing carriers to a band gains 0.33 eV"}}, "charge_levels": {"about": "Transitions between the charges that count, in eV above the perfect crystal's valence edge, so with no shallow, hydrogen-like ones. HSE06 has only the charges that r²SCAN makes stable in or near its gap, at the core or in the crystal. The core's are given only within the window in which the clean core stays neutral, as judged by the clean array's bands and by opening a bond to trap two carriers.", "r²SCAN": {"crystal's_gap": 4.38, "in_the_perfect_crystal": {"+1/0": 0.61, "0/−1": 3.69}, "window": [0.05, 3.5], "at_the_core": {"+1/0": 0.22, "0/−1": 2.46, "−1/−2": 3.28}, "binding_eV_with_the_Fermi_level_at_the_window's_ends": [5.8, 7.45]}, "HSE06": {"crystal's_gap": 5.29, "in_the_perfect_crystal": {"+1/0": 1.13, "0/−1": 4.22}, "window": [0.03, 4.49], "at_the_core": {"+1/0": 0.61, "0/−1": 3.05, "−1/−2": 3.85}, "binding_eV_with_the_Fermi_level_at_the_window's_ends": [5.71, 8.03]}}, "by_place": {"about": "r²SCAN's binding at each unlike place that it relaxed, with the charge 0 there and in the perfect crystal. ", "columns": ["x from the core's middle (Å)", "y", "the clean site's volume (% over the crystal's)", "nearest atoms", "binding (eV)"], "rows": [[-0.5, -0.7, 14.1, "a central C with 2 C at 1.35–1.38 Å, with 2 μB, for 0 in the crystal", 6.19], [0.6, -0.7, 14.1, "a central C with 3 C at 1.37–1.42 Å, with 2 μB, for 0 in the crystal", 6.1], [0.0, -1.4, 18.4, "2 C at 0.67 Å from the defect's middle", 5.62], [0.0, -0.9, 14.8, "a central C with 3 C at 1.35–1.63 Å", 5.19]]}, "structures_in_r²SCAN": {"about": "Of the main states. Atoms are given in Å from the middle of the defect, with z along the line, and at the core y normal to {001}. The crystal's nearest neighbours are 1.54 Å apart. An interstitial's clean site is the six nearest atoms of the clean cell.", "clean_core": {"period_ang": 2.52, "in_5.03_ang_of_line": {"rings_of_3_4_5_or_7_atoms": {"5": 4, "7": 4}, "atoms_without_their_four_usual_neighbours": {}}, "shortest_and_longest_bonds_ang": {"C–C": [1.44, 1.79]}, "least_and_greatest_bond_angle_deg": [98, 129]}, "at_the_core": {"ang_from_the_core's_middle": 0.9, "side": "away from the extra half-plane (stretched)", "clean_site's_Voronoi_volume_percent_over_the_crystal's": 14.1, "electron's_potential_energy_at_the_clean_site_over_the_far_atoms'_eV": -0.38, "nearest_atoms": "a central C with 2 C at 1.35–1.38 Å", "host_atoms_that_moved_over_0.3_bonds": 0, "moment_added_to_the_cell_muB": 2.0, "atoms": ["C 0.00 0.00 0.00", "C 0.90 -1.01 0.00", "C -1.36 0.24 0.00", "C -1.40 1.04 1.29", "C -1.40 1.04 -1.29", "C 2.24 -0.03 0.00", "C 0.65 -1.85 1.28", "C 0.65 -1.85 -1.28", "C -0.34 2.10 1.26", "C -0.34 2.10 -1.26", "C -2.33 -0.91 0.00", "C 0.61 -0.87 2.50", "C 0.61 -0.87 -2.50", "C 1.31 2.04 1.25", "C 1.31 2.04 -1.25", "C -1.13 0.09 2.50", "C -1.13 0.09 -2.50", "C 2.28 0.89 1.26", "C 2.28 0.89 -1.26"]}, "in_the_perfect_crystal": {"nearest_atoms": "2 C at 0.65 Å from the defect's middle", "host_atoms_that_moved_over_0.3_bonds": 1, "moment_added_to_the_cell_muB": 0.0, "relaxation_volume_from_the_cell's_pressure_ang3": 10.9, "atoms": ["C -0.27 -0.38 -0.45", "C 0.27 0.38 0.45", "C -0.85 0.44 -1.44", "C -0.70 0.65 1.44", "C -0.07 -1.73 -0.13", "C 1.61 0.64 0.13", "C 2.16 0.01 -1.21", "C 0.71 -2.04 1.22", "C -2.14 0.02 1.25", "C -0.73 2.01 -1.24", "C -0.03 -0.02 -2.61", "C 0.01 0.04 2.61", "C -1.51 -2.15 -0.04", "C 1.52 2.14 0.04", "C 0.72 -2.15 -1.33", "C 2.27 0.04 1.33", "C -2.27 -0.02 -1.34", "C -0.73 2.15 1.34"]}}, "notes_on_the_results": {"doubts": ["So whatever happens over about 5 Å from a core may owe more to the cell than to a lone dislocation."]}, "run_times": ["r²SCAN relaxation of the host alone in the dipole's cell, with a search for lower electronic states, in our DFT code (560 atoms): 339 s on 8 vCPUs (AMD EPYC).", "a search of a defect's sites and shapes, with the learned potential PET-MAD, 2 runs (560 to 576 atoms): 560 to 849 s each on 16 vCPUs (AMD EPYC).", "r²SCAN relaxation of the defect in the dipole's cell, with a search for lower electronic states, in our DFT code, 11 runs (561 atoms): 15 to 63 s each on one H100.", "relaxations with a learned potential, and not DFT, 10 runs (561 to 577 atoms): 12 to 30 s each on one shared H100.", "HSE06 single point of the defect in the dipole's cell, with a search for lower electronic states, in our DFT code, 5 runs (561 atoms): 22 to 27 s each on one H100.", "HSE06 single point of the host alone in the dipole's cell, with a search for lower electronic states, in our DFT code (560 atoms): 21 s on one H200.", "r²SCAN relaxation of carriers that the clean core traps, in the dipole's cell, with a search for lower electronic states, in our DFT code, 2 runs (560 atoms): 445 to 2,390 s each on 8 vCPUs (AMD EPYC).", "dielectric-dependent r²SCAN hybrid single point of the defect in the dipole's cell, with a search for lower electronic states, in our DFT code (561 atoms): 31 s on one H100.", "dielectric-dependent r²SCAN hybrid single point of the host alone in the dipole's cell, with a search for lower electronic states, in our DFT code (560 atoms): 33 s on one H200.", "r²SCAN relaxation of the host alone in the perfect supercell, with a search for lower electronic states, in our DFT code (576 atoms): 261 s on 8 vCPUs (AMD EPYC).", "r²SCAN relaxation of the defect in the perfect supercell, with a search for lower electronic states, in our DFT code, 5 runs (577 atoms): 15 to 47 s each on one H100.", "HSE06 single point of the defect in the perfect supercell, with a search for lower electronic states, in our DFT code, 4 runs (577 atoms): 22 to 43 s each on one H100.", "HSE06 single point of the host alone in the perfect supercell, with a search for lower electronic states, in our DFT code (576 atoms): 25 s on one H200.", "dielectric-dependent r²SCAN hybrid single point of the defect in the perfect supercell, with a search for lower electronic states, in our DFT code (577 atoms): 27 s on one H100.", "dielectric-dependent r²SCAN hybrid single point of the host alone in the perfect supercell, with a search for lower electronic states, in our DFT code (576 atoms): 42 s on one H200."]}